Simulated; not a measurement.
{"formula": "MgFe(SeO4)2", "space_group": "I-4m2", "property": "piezoelectric response", "method": {"name": "r²SCAN+U (U = 2.5 eV on Fe), from the Berry phases and stresses of strained cells, the Born charges and the vibrations at Γ, at 0 K, with those charges from Berry phases, and with the electronic permittivity in HSE06, in its magnetic order and averaged over that order's domains", "program": "dft", "known_error": "In our tests of r²SCAN on three crystals like wurtzite, d₃₃ was 2 to 20% from the measured one, and a soft crystal's coefficients, or those whose electrons' and atoms' parts largely cancel, can be much further off; none of those tests was on a magnet."}, "notes": ["Perturbation theory here doesn't take r²SCAN with spin, so the electronic permittivity, on which k² and g rest in part, is HSE06's. In our tests HSE06's electronic permittivity was 5% below the measured one in MnO, and 7 to 25% below PBEsol+U's in four oxides.", "The coefficients are the independent ones of one structural domain, in Voigt's notation, with x along a and y in the plane of a and b. e is for a held strain, and d for a free crystal. Both change sign in the inverted crystal.", "The remaining notes are on the crystal's structure and ground state.", "In our tests on oxides, the gap in r²SCAN with a U missed measured ones by 0.5 eV on average, and was about as often too wide as too narrow.", "r²SCAN+U can choose the wrong magnetic order, or give one to a crystal that really has none."], "caution": "Some of these results are doubtful; see the notes after them.", "structure": {"cell": {"a": 6.816, "c": 6.03}, "sites": [["Mg", "2a", 0, 0, 0], ["Fe", "2c", 0, 0.5, 0.25], ["Se", "2b", 0, 0, 0.5], ["Se", "2d", 0, 0.5, 0.75], ["O", "8i", 0.1837, 0, 0.677], ["O", "8i", 0.3149, 0, 0.0749]], "relaxed_in": "r²SCAN+U (U = 2.5 eV on Fe)", "starting_structure": "a calculated one from the Alexandria database"}, "values": {"largest_longitudinal_e_C_per_m2": 0.21, "largest_longitudinal_d_pC_per_N": 3.5, "largest_shear_d_pC_per_N": 8.5, "size_of_hydrostatic_d_pC_per_N": 0.0, "largest_longitudinal_g_mV_m_per_N": 36.5, "largest_thickness_coupling_k2_percent": 0.3, "largest_shear_thickness_coupling_k2_percent": null, "largest_clamped_film_e31f_C_per_m2": 0.37, "largest_harvesting_figure_GPa": 1.6, "e_C_per_m2": {"e15": -0.23, "e31": -0.07}, "d_pC_per_N": {"d15": -8.5, "d31": -0.7}, "elastic_constants_GPa": {"C11": 136, "C12": 35.3, "C13": 82.1, "C33": 260, "C44": 27.5, "C66": 19.4}}, "ground_state": {"method": "r²SCAN+U", "program": "dft", "energy_above_hull_meV_per_atom": 132, "magnetic_order": "antiferromagnetic"}, "notes_on_the_results": {"notes": ["The longitudinal e is largest in size along (x, y, z) = (0.82, 0.00, 0.58), at −0.21 C/m². Of that, −0.01 comes from the electrons with the atoms held, and −0.20 from the atoms' shifts, to which the vibration at 899 cm⁻¹ (80% O and 20% Se, by kinetic energy) gives −0.11.", "A plate's most nearly longitudinal thickness vibration has a coupling k² of up to 0.3%, with the plate's normal along (x, y, z) = (0.87, 0.00, 0.50). Along it, the static permittivity with the cell held is 10.5, and the stiffness against stretching is 144 GPa. A shear thickness vibration's k² is too unsure to count as a result, since a small error in the forces would change it by more than a quarter.", "In a film that its substrate holds in the plane, the transverse coefficient e₃₁,f, which is the charge on its faces for a stretch in the plane, is up to 0.37 C/m² in size, with the film's normal along (x, y, z) = (0.92, 0.00, 0.38). With that normal, e₃₁,f is +0.37 C/m² for a stretch along (x, y, z) = (−0.38, 0.00, 0.92), against +0.13 for one across that. Of the +0.37, +0.03 comes from the electrons with the atoms held, and +0.34 from the atoms' shifts, to which the vibration at 70 cm⁻¹ (78% O and 13% Fe, by kinetic energy) gives +0.22. The harvesting figure e₃₁,f²/ε is up to 1.6 GPa, with the normal along (x, y, z) = (0.93, 0.00, 0.36), where the film's relative permittivity is 9.9.", "In size, the largest longitudinal d is 3.5 pC/N, along (x, y, z) = (0.82, 0.00, 0.58). The largest voltage coefficient g of a plate with electrodes on its faces, which is d over the free crystal's permittivity, both along its normal, is 36.5 mV m/N, along (x, y, z) = (0.85, 0.00, 0.52). The largest shear coefficient of any cut is 8.5 pC/N in size, with the field along a, and the shear in a plane that contains the field. The crystal isn't polar, so an equal pressure on all sides gives no polarisation.", "Those oversensitive figures came out as follows: the shear k² 2.4%.", "For comparison, the crystal was relaxed again and calculated wholly in PBEsol, with a U of 3.5 eV on Fe. Its volume there is 0.3% larger. Its gap on the k-mesh is then 1.42 eV. That gives a largest longitudinal e of 0.21 C/m² and d of 3.1 pC/N. That relaxation, and any run in PBEsol with phonons or Berry phases, count in this record's times, but not in its values."]}, "run_times": {"this_property": ["r²SCAN+U finite-difference Γ-point phonons with their ground state (24 atoms, 48 k-points, spin-polarised): 16 min on 16 vCPUs (Intel Xeon).", "r²SCAN+U single point with Berry-phase polarisation, 28 runs (24 atoms, spin-polarised): from 21 s (75 k-points) to 80 s (144 k-points) on 16 vCPUs, summing to 19 min.", "HSE06 single point (24 atoms, 18 k-points, spin-polarised): 3.3 min on 16 vCPUs (Intel Xeon).", "HSE06 DFPT permittivity and Born charges with their ground state (24 atoms, 18 k-points, further k-points of its own for the field's response, spin-polarised): 4.3 min on 32 vCPUs (Intel Xeon).", "PBEsol+U single point, 4 runs (24 atoms, spin-polarised): from 16 s (18 k-points, light settings) to 36 s (32 k-points) on 4 vCPUs (Intel Xeon), summing to 1.7 min.", "PBEsol+U single point (24 atoms, 144 k-points, spin-polarised): 15 s on 16 vCPUs (AMD EPYC).", "PBEsol+U search for the lowest filling of the orbitals, 2 runs (24 atoms, 16 k-points, spin-polarised, light settings): 18 to 84 s each on 4 vCPUs (Intel Xeon).", "PBEsol+U relaxation (24 atoms, 32 k-points, spin-polarised, 6 steps): 18 s on 16 vCPUs (Intel Xeon).", "PBEsol+U single point with band energies, 2 runs (24 atoms, 144 k-points, spin-polarised): 21 s (bands at 18 k-points) and 25 s (bands at 57 k-points) on 16 vCPUs.", "PBEsol+U DFPT Γ-point phonons, permittivity and Born charges with their ground state (24 atoms, 48 k-points, further k-points of its own for the field's response, spin-polarised): 1.9 min on 16 vCPUs (Intel Xeon).", "PBEsol+U single point with Berry-phase polarisation, 7 runs (24 atoms, 144 k-points, spin-polarised): 13 to 32 s each on 16 vCPUs (Intel Xeon), summing to 2.6 min.", "Together these used 14 vCPU-hours."]}}